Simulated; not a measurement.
{"formula": "Y5Ir4Zn", "space_group": "P4/mmm", "property": "electric field gradients and quadrupole couplings", "method": {"name": "r²SCAN", "program": "dft", "known_error": "These runs use the DFT code's usual PAW data, as the ground state did."}, "notes": ["The gradients are for atoms at rest. Vzz is the tensor's principal value of largest size. A coupling is the size of eQVzz/h, for the isotope's tabulated quadrupole moment Q (Stone, IAEA, INDC(NDS)-0833, 2021). A site's number counts its element's sites in the structure's order.", "Spin–orbit coupling is left out, which can move the gradients at and beside Ir. In our tests it moved some heavy elements' by next to nothing, and Bi's in Bi₂Se₃ by over half.", "The gradients are those of the magnetic state, whose order, uneven filling of the orbitals or slight distortion can give a site a gradient or an asymmetry that the structure's symmetry forbids. Where it makes a site's atoms differ, the largest is given. An NQR line leaves out the hyperfine field of that order, which would split it."], "caution": "Some of these results are doubtful; see the notes after them.", "values": {"sites": {"Y1": {"Vzz_1e21_V_per_m2": 0.56, "asymmetry": 0.0}, "Y2": {"Vzz_1e21_V_per_m2": null}, "Y3": {"Vzz_1e21_V_per_m2": -0.69, "asymmetry": 0.0}, "Ir1": {"Vzz_1e21_V_per_m2": -4.21, "asymmetry": 0.0, "Vzz_axis": "along c", "isotope": "191Ir", "quadrupole_coupling_size_MHz": 83.0, "highest_NQR_line_MHz": 41.5}, "Ir2": {"Vzz_1e21_V_per_m2": -4.08, "asymmetry": 0.0, "Vzz_axis": "along c", "isotope": "191Ir", "quadrupole_coupling_size_MHz": 80.5, "highest_NQR_line_MHz": 40.2}, "Zn": {"Vzz_1e21_V_per_m2": 3.75, "asymmetry": 0.0, "isotope": "67Zn", "quadrupole_coupling_size_MHz": 11.1, "highest_NQR_line_MHz": 3.32}}}, "structure": {"cell": {"a": 3.437, "c": 17.317}, "sites": [["Y", "1a", 0, 0, 0], ["Y", "2g", 0, 0, 0.1959], ["Y", "2g", 0, 0, 0.3913], ["Ir", "2h", 0.5, 0.5, 0.0987], ["Ir", "2h", 0.5, 0.5, 0.2968], ["Zn", "1d", 0.5, 0.5, 0.5]], "relaxed_in": "r²SCAN", "starting_structure": "a calculated one from the Alexandria database"}, "ground_state": {"method": "r²SCAN", "program": "dft", "energy_above_hull_meV_per_atom": 54, "magnetic_order": "antiferromagnetic", "kind_of_order_is_decided_in_this_method": false}, "notes_on_the_results": {"notes": ["In 10²¹ V/m², Vzz comes out as +0.4 (asymmetry 0.00) at Y2. That isn't given as a value, since it changes much with the k-points.", "At Ir2, a coarser mesh of k-points changes the gradient by 8%.", "By Löwdin's projections in the DFT code, Ir1's d orbitals hold 8.14 electrons, and dxy + dx²−y² − (dxz + dyz)/2 − dz² is −0.01, with z along the axis of Vzz; Ir2's d orbitals hold 8.15 electrons, and dxy + dx²−y² − (dxz + dyz)/2 − dz² is −0.01, with z along the axis of Vzz. These counts move charge from anions to cations, so they compare only between sites with like neighbours, and to about 0.03 electron. A positive imbalance makes Vzz more positive, but uneven p orbitals, which aren't counted, often outweigh it.", "The gradient at Ir1 and Ir2 is less sure than the known error says.", "At Y1, Y3 and Zn, a coarser mesh of k-points may change the gradient by up to a quarter, or by 0.04 × 10²¹ V/m² where it is small.", "The remaining notes are on the crystal's structure and ground state.", "The magnetic order is undecided, since the lowest states are too close to rank with confidence. DFT often gives a metal weak moments that the real one lacks, so this one's may not be real."]}, "run_times": {"this_property": ["r²SCAN single point with electric field gradients, 3 runs (10 atoms, 1,944 k-points, spin-polarised): 76 s to 4.2 min each on 16 vCPUs (Intel Xeon), summing to 9.0 min.", "r²SCAN search for the lowest filling of the orbitals with electric field gradients (10 atoms, 1,944 k-points, spin-polarised): 12 min on 16 vCPUs (Intel Xeon).", "r²SCAN single point with electric field gradients on a coarser k-mesh as a check, 3 runs (10 atoms, 900 k-points, spin-polarised): 3.9 to 4.5 min each on 4 vCPUs (Intel Xeon), summing to 12 min.", "r²SCAN search for the lowest filling of the orbitals with electric field gradients on a coarser k-mesh as a check (10 atoms, 900 k-points, spin-polarised): 16 min on 4 vCPUs (Intel Xeon).", "r²SCAN single point (10 atoms, 400 k-points, spin-polarised): 2.7 min on 4 vCPUs (AMD EPYC).", "Together these used 7.6 vCPU-hours."]}}